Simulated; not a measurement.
{"series": "Ions by the loss of acac from Pd(acac)X, in the gas", "what_changes": "the ligand X", "about": "These values are gathered from the members' own records, and the series may have further members that aren't given here. A pair of members is compared in the methods that have both. The methods disagree on it if two put it in opposite orders, each by more than any stated margin, and it's otherwise too close to tell if one is within that margin. Signs are counted likewise. A percentage is null where the mean size is within the margin. Agreement between methods doesn't show that they're right.", "quantities": [{"quantity": "the threshold at 0 K of dissociative attachment, with the electron on what is lost, in eV", "methods_and_checks": ["A threshold is the least energy that an electron has to bring for the parts at rest, with no barrier or resonance calculated, and a negative one means that the step gives out energy. Single points in PySCF, in a triple-zeta basis with diffuse functions (quadruple zeta for CCSD(T)), on ωB97X-D3(BJ) structures, with a shared spin–orbit shift and, unless the value is vertical, zero-point energy. A member may never have been made. Each ion has the lowest form that any start reached. Other isomers weren't searched for, and may lie lower. Thresholds of attachment aren't checked against measurements."], "members": [{"member": "e⁻ + PdH(acac) → PdH + acac⁻ (X = H)", "ωB97M-V": -0.3, "PBE0-D3(BJ)": -0.22, "r²SCAN-D4": 0.07, "B2GP-PLYP-D3(BJ)": -0.1}, {"member": "e⁻ + PdF(acac) → PdF + acac⁻ (X = F)", "ωB97M-V": -0.15, "PBE0-D3(BJ)": 0.09, "r²SCAN-D4": 0.5, "B2GP-PLYP-D3(BJ)": 0.05}, {"member": "e⁻ + Pd(NH2)(acac) → Pd(NH2) + acac⁻ (X = NH2, amido)", "ωB97M-V": 0.05, "PBE0-D3(BJ)": 0.2, "r²SCAN-D4": 0.49, "B2GP-PLYP-D3(BJ)": 0.29}, {"member": "e⁻ + Pd(acac)2 → Pd(acac) + acac⁻ (X = acac, acetylacetonato)", "ωB97M-V": 0.6, "PBE0-D3(BJ)": 0.75, "r²SCAN-D4": 1.09, "B2GP-PLYP-D3(BJ)": 0.79}], "agreement": {"margin": 0.05, "all methods": {"on_each_member's_sign": {"agree": 1, "disagree": 2, "too_close_to_tell": 1}, "on_each_pair's_order": {"agree": 5, "disagree": 0, "too_close_to_tell": 1}}, "PBE0-D3(BJ) against ωB97M-V": {"on_each_member's_sign": {"agree": 2, "disagree": 1, "too_close_to_tell": 1}, "on_each_pair's_order": {"agree": 6, "disagree": 0}, "mean_difference": 0.155, "mean_absolute_difference_as_percent_of_the_mean_size": 56.4, "mean_absolute_difference_in_changes_between_members_as_percent_of_their_mean_size": 16.6}, "r²SCAN-D4 against ωB97M-V": {"on_each_member's_sign": {"agree": 1, "disagree": 2, "too_close_to_tell": 1}, "on_each_pair's_order": {"agree": 5, "disagree": 0, "too_close_to_tell": 1}, "mean_difference": 0.488, "mean_absolute_difference_as_percent_of_the_mean_size": 177.3, "mean_absolute_difference_in_changes_between_members_as_percent_of_their_mean_size": 30.7}, "B2GP-PLYP-D3(BJ) against ωB97M-V": {"on_each_member's_sign": {"agree": 2, "disagree": 0, "too_close_to_tell": 2}, "on_each_pair's_order": {"agree": 6, "disagree": 0}, "mean_difference": 0.208, "mean_absolute_difference_as_percent_of_the_mean_size": 75.5, "mean_absolute_difference_in_changes_between_members_as_percent_of_their_mean_size": 5.2}}}, {"quantity": "the threshold at 0 K of dissociative ionisation, in eV", "methods_and_checks": ["A threshold is the least energy that an electron has to bring for the parts at rest, with no barrier or resonance calculated, and a negative one means that the step gives out energy. Single points in PySCF, in a triple-zeta basis with diffuse functions (quadruple zeta for CCSD(T)), on ωB97X-D3(BJ) structures, with a shared spin–orbit shift and, unless the value is vertical, zero-point energy. A member may never have been made. Each ion has the lowest form that any start reached. Other isomers weren't searched for, and may lie lower. The check that follows covers only the members that are marked as within it. On 16 measured thresholds of dissociative ionisation (of halomethanes, three hydrides and three carbonyls), ωB97M-V is off by a mean of 0.25 eV (2.1%), which passes the limit of 3% that was set beforehand, as do its trends."], "members": [{"member": "e⁻ + PdH(acac) → PdH⁺ + acac + 2 e⁻ (X = H)", "ωB97M-V": 10.95, "PBE0-D3(BJ)": 11.21, "r²SCAN-D4": 11.63, "B2GP-PLYP-D3(BJ)": 11.32}, {"member": "e⁻ + Pd(NH2)(acac) → Pd(NH2)⁺ + acac + 2 e⁻ (X = NH2, amido)", "ωB97M-V": 10.51, "PBE0-D3(BJ)": 10.62, "r²SCAN-D4": 11.01, "B2GP-PLYP-D3(BJ)": 10.9}, {"member": "e⁻ + Pd(acac)2 → Pd(acac)⁺ + acac + 2 e⁻ (X = acac, acetylacetonato)", "ωB97M-V": 10.97, "PBE0-D3(BJ)": 10.91, "r²SCAN-D4": 11.03, "B2GP-PLYP-D3(BJ)": 11.12}], "agreement": {"margin": 0.05, "all methods": {"on_each_member's_sign": {"agree": 3, "disagree": 0}, "on_each_pair's_order": {"agree": 1, "disagree": 0, "too_close_to_tell": 2}}, "PBE0-D3(BJ) against ωB97M-V": {"on_each_member's_sign": {"agree": 3, "disagree": 0}, "on_each_pair's_order": {"agree": 2, "disagree": 0, "too_close_to_tell": 1}, "mean_difference": 0.103, "mean_absolute_difference_as_percent_of_the_mean_size": 1.3, "mean_absolute_difference_in_changes_between_members_as_percent_of_their_mean_size": 69.6}, "r²SCAN-D4 against ωB97M-V": {"on_each_member's_sign": {"agree": 3, "disagree": 0}, "on_each_pair's_order": {"agree": 1, "disagree": 0, "too_close_to_tell": 2}, "mean_difference": 0.413, "mean_absolute_difference_as_percent_of_the_mean_size": 3.8, "mean_absolute_difference_in_changes_between_members_as_percent_of_their_mean_size": 134.8}, "B2GP-PLYP-D3(BJ) against ωB97M-V": {"on_each_member's_sign": {"agree": 3, "disagree": 0}, "on_each_pair's_order": {"agree": 2, "disagree": 0, "too_close_to_tell": 1}, "mean_difference": 0.303, "mean_absolute_difference_as_percent_of_the_mean_size": 2.8, "mean_absolute_difference_in_changes_between_members_as_percent_of_their_mean_size": 52.2}}}, {"quantity": "the threshold at 0 K of dissociative attachment, with the electron on what remains, in eV", "methods_and_checks": ["A threshold is the least energy that an electron has to bring for the parts at rest, with no barrier or resonance calculated, and a negative one means that the step gives out energy. Single points in PySCF, in a triple-zeta basis with diffuse functions (quadruple zeta for CCSD(T)), on ωB97X-D3(BJ) structures, with a shared spin–orbit shift and, unless the value is vertical, zero-point energy. A member may never have been made. Each ion has the lowest form that any start reached. Other isomers weren't searched for, and may lie lower. Thresholds of attachment aren't checked against measurements."], "members": [{"member": "e⁻ + PdH(acac) → PdH⁻ + acac (X = H)", "ωB97M-V": 1.4, "PBE0-D3(BJ)": 1.34, "r²SCAN-D4": 1.49, "B2GP-PLYP-D3(BJ)": 1.39}, {"member": "e⁻ + Pd(NH2)(acac) → Pd(NH2)⁻ + acac (X = NH2, amido)", "ωB97M-V": 1.75, "PBE0-D3(BJ)": 1.8, "r²SCAN-D4": 1.96, "B2GP-PLYP-D3(BJ)": 1.68}, {"member": "e⁻ + Pd(acac)2 → Pd(acac)⁻ + acac (X = acac, acetylacetonato)", "ωB97M-V": 2.49, "PBE0-D3(BJ)": 2.75, "r²SCAN-D4": 3.19, "B2GP-PLYP-D3(BJ)": 2.67}], "agreement": {"margin": 0.05, "all methods": {"on_each_member's_sign": {"agree": 3, "disagree": 0}, "on_each_pair's_order": {"agree": 3, "disagree": 0}}, "PBE0-D3(BJ) against ωB97M-V": {"on_each_member's_sign": {"agree": 3, "disagree": 0}, "on_each_pair's_order": {"agree": 3, "disagree": 0}, "mean_difference": 0.0833, "mean_absolute_difference_as_percent_of_the_mean_size": 6.6, "mean_absolute_difference_in_changes_between_members_as_percent_of_their_mean_size": 29.4}, "r²SCAN-D4 against ωB97M-V": {"on_each_member's_sign": {"agree": 3, "disagree": 0}, "on_each_pair's_order": {"agree": 3, "disagree": 0}, "mean_difference": 0.333, "mean_absolute_difference_as_percent_of_the_mean_size": 17.7, "mean_absolute_difference_in_changes_between_members_as_percent_of_their_mean_size": 56.0}, "B2GP-PLYP-D3(BJ) against ωB97M-V": {"on_each_member's_sign": {"agree": 3, "disagree": 0}, "on_each_pair's_order": {"agree": 3, "disagree": 0}, "mean_difference": 0.0333, "mean_absolute_difference_as_percent_of_the_mean_size": 4.6, "mean_absolute_difference_in_changes_between_members_as_percent_of_their_mean_size": 22.9}}}]}